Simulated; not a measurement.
{"formula": "Pd8Sn2B", "space_group": "Immm", "property": "Bader charges", "method": {"name": "r²SCAN, with Bader's analysis of the density", "program": "our DFT code", "known_error": "In our tests on over 100 crystals, our DFT code's and VASP's mean charges of an element differed by 0.01 e in the median, and by about 0.3 e at most, in perchlorates, where our DFT code's match a calculation with all the electrons."}, "notes": ["Sites are numbered by element in the order of the structure's list, and are given only where an element's atoms differ by 0.05 e or more.", "A Bader charge is not an oxidation state: in a salt it's usually smaller, and in an alloy it also counts how the atoms share the space.", "Our own script averages the atoms' charges, and gives any maximum of the density on a bond between two like atoms of a non-metal or metalloid to those atoms.", "Electrons between the atoms, as in an electride, count as an atom's unless the density has a maximum there.", "The values leave out spin–orbit coupling."], "values": {"mean_charges_e": {"Pd": -0.24, "Sn": 0.81, "B": 0.29}, "charges_of_unlike_sites_e": {"Pd1": -0.15, "Pd2": -0.32, "Pd3": -0.24}, "mean_basin_volumes_Å3": {"Pd": 16.1, "Sn": 15.7, "B": 7.2}}, "structure": {"cell": {"a": 4.565, "b": 5.629, "c": 13.05}, "sites": [["Pd", "4g", 0, 0.2433, 0], ["Pd", "4i", 0, 0, 0.1933], ["Pd", "8l", 0, 0.252, 0.381], ["Sn", "4j", 0.5, 0, 0.3184], ["B", "2b", 0, 0.5, 0.5]], "relaxed_in": "r²SCAN", "starting_structure": "a calculated one from the Alexandria database"}, "ground_state": {"method": "r²SCAN", "program": "our DFT code", "energy_above_hull_meV_per_atom": 77, "magnetic_order": "none"}, "run_times": {"this_property": ["Our DFT code, r²SCAN single point with Bader charges (11 atoms, 540 k-points): 58 s on 4 vCPUs (Intel Xeon)."]}}